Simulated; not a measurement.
{"series": "Quadrupole couplings: perfect cells of amorphous InGaZnO₄ (cooled at 3 K/ps)", "what_changes": "the cell, or the atom", "about": "These values are gathered from the members' own records, and the series may have further members that aren't given here. A pair of members is compared in the methods that have both. The methods disagree on it if two put it in opposite orders, each by more than any stated margin, and it's otherwise too close to tell if one is within that margin. Signs are counted likewise. A percentage is null where the mean size is within the margin. Agreement between methods doesn't show that they're right.", "quantities": [{"quantity": "the mean size of ¹¹⁵In's C_Q over a cell's atoms, in MHz", "methods_and_checks": ["Plane-wave PAW DFT in VASP 6.6.1, with the potentials In_d, Ga_d_GW, Zn, O and H, at 450 eV, in a periodic amorphous cell of about 72 metal atoms, made self-consistent at the one k-point (¼, ¼, ¼). Each run begins with a rough one in PBEsol, which in a charged cell gives a BRMIX warning, as it starts from neutral atoms. Every run is a single point at a structure that r²SCAN relaxed in our DFT code, in a cell that a learned potential had quenched. r²SCAN and LAK are meta-GGAs, and HSE06 is a screened hybrid. A quadrupole coupling, as NMR sees it, is C_Q = eQV_zz/h, where V_zz is the largest principal value in size of the electric field gradient at the nucleus, with the atoms at rest and no spin. η is that tensor's asymmetry, from 0 to 1, and near 1 the sign of C_Q means little. Q is 2.85783 for ²H, −25.58 for ¹⁷O, 772 for ¹¹⁵In, 107 for ⁷¹Ga and 122 for ⁶⁷Zn, in mb (Pyykkö, Mol. Phys. 116, 1328, 2018), the last good to 8%. The cores are frozen, so their polarisation is left out. Semicore r²SCAN frees the s and p shells under the metals' d shells, with their _sv_GW potentials at 520 eV. In, Ga and Zn count as bonded to O within 2.65, 2.35 and 2.5 Å, and to H within 2.45, 2.2 and 2.25, and H to O within 1.3. Against PySCF's r²SCAN with all electrons in 11 small molecules, the gradients at In, Ga and Zn were on average 10 to 12% too small with the usual potentials, and 2 to 4% with semicore ones, which free the next s and p shells. With either they were about 4% too small at O, and 3% too large at H. In four cells of amorphous InGaZnO₄, semicore potentials raised In's by 10%, Ga's by 9% and Zn's by 4%. No value here is corrected for that. In five defects' cells with the usual potentials, a cutoff of 600 eV or four k-points moved an element's in r²SCAN by under 1% on average. No larger cell was tried, and no second code has repeated a film. Against seven measured couplings of Zn, Ga and O in crystalline oxides and hydroxides, r²SCAN's median miss was 20%, which misses our bar of 15%, LAK's 20% and HSE06's 18%. r²SCAN's were 20 to 26% too small at three Ga, 43% at the one Zn, and up to 17% too large at three O. With semicore potentials, which we tried afterwards, its median miss was 18%. We found none at In or H, or in a film."], "members": [{"member": "cell 1", "r²SCAN": 206.0, "LAK": 204.0, "HSE06": 217.0, "semicore r²SCAN": 224.0}, {"member": "cell 2", "r²SCAN": 213.0, "LAK": 211.0, "HSE06": 225.0, "semicore r²SCAN": 229.0}, {"member": "cell 3", "r²SCAN": 203.0, "LAK": 201.0, "HSE06": 214.0, "semicore r²SCAN": 220.0}, {"member": "cell 4", "r²SCAN": 214.0, "LAK": 213.0, "HSE06": 226.0, "semicore r²SCAN": 230.0}, {"member": "cell 5", "r²SCAN": 210.0, "LAK": 207.0, "HSE06": 221.0, "semicore r²SCAN": 227.0}, {"member": "cell 6", "r²SCAN": 193.0, "LAK": 191.0, "HSE06": 204.0, "semicore r²SCAN": 212.0}, {"member": "cell 7", "r²SCAN": 181.0, "LAK": 179.0, "HSE06": 191.0, "semicore r²SCAN": 196.0}, {"member": "cell 8", "r²SCAN": 227.0, "LAK": 225.0, "HSE06": 239.0, "semicore r²SCAN": 247.0}], "agreement": {"margin": 2.0, "all methods": {"on_each_member's_sign": {"agree": 8, "disagree": 0}, "on_each_pair's_order": {"agree": 26, "disagree": 0, "too_close_to_tell": 2}}, "LAK against r²SCAN": {"on_each_member's_sign": {"agree": 8, "disagree": 0}, "on_each_pair's_order": {"agree": 27, "disagree": 0, "too_close_to_tell": 1}, "mean_difference": -2.0, "mean_absolute_difference_as_percent_of_the_mean_size": 1.0, "mean_absolute_difference_in_changes_between_members_as_percent_of_their_mean_size": 3.0}, "HSE06 against r²SCAN": {"on_each_member's_sign": {"agree": 8, "disagree": 0}, "on_each_pair's_order": {"agree": 27, "disagree": 0, "too_close_to_tell": 1}, "mean_difference": 11.2, "mean_absolute_difference_as_percent_of_the_mean_size": 5.5, "mean_absolute_difference_in_changes_between_members_as_percent_of_their_mean_size": 4.8}, "semicore r²SCAN against r²SCAN": {"on_each_member's_sign": {"agree": 8, "disagree": 0}, "on_each_pair's_order": {"agree": 26, "disagree": 0, "too_close_to_tell": 2}, "mean_difference": 17.2, "mean_absolute_difference_as_percent_of_the_mean_size": 8.4, "mean_absolute_difference_in_changes_between_members_as_percent_of_their_mean_size": 12.1}}}, {"quantity": "the mean size of ⁷¹Ga's C_Q over a cell's atoms, in MHz", "methods_and_checks": ["Plane-wave PAW DFT in VASP 6.6.1, with the potentials In_d, Ga_d_GW, Zn, O and H, at 450 eV, in a periodic amorphous cell of about 72 metal atoms, made self-consistent at the one k-point (¼, ¼, ¼). Each run begins with a rough one in PBEsol, which in a charged cell gives a BRMIX warning, as it starts from neutral atoms. Every run is a single point at a structure that r²SCAN relaxed in our DFT code, in a cell that a learned potential had quenched. r²SCAN and LAK are meta-GGAs, and HSE06 is a screened hybrid. A quadrupole coupling, as NMR sees it, is C_Q = eQV_zz/h, where V_zz is the largest principal value in size of the electric field gradient at the nucleus, with the atoms at rest and no spin. η is that tensor's asymmetry, from 0 to 1, and near 1 the sign of C_Q means little. Q is 2.85783 for ²H, −25.58 for ¹⁷O, 772 for ¹¹⁵In, 107 for ⁷¹Ga and 122 for ⁶⁷Zn, in mb (Pyykkö, Mol. Phys. 116, 1328, 2018), the last good to 8%. The cores are frozen, so their polarisation is left out. Semicore r²SCAN frees the s and p shells under the metals' d shells, with their _sv_GW potentials at 520 eV. In, Ga and Zn count as bonded to O within 2.65, 2.35 and 2.5 Å, and to H within 2.45, 2.2 and 2.25, and H to O within 1.3. Against PySCF's r²SCAN with all electrons in 11 small molecules, the gradients at In, Ga and Zn were on average 10 to 12% too small with the usual potentials, and 2 to 4% with semicore ones, which free the next s and p shells. With either they were about 4% too small at O, and 3% too large at H. In four cells of amorphous InGaZnO₄, semicore potentials raised In's by 10%, Ga's by 9% and Zn's by 4%. No value here is corrected for that. In five defects' cells with the usual potentials, a cutoff of 600 eV or four k-points moved an element's in r²SCAN by under 1% on average. No larger cell was tried, and no second code has repeated a film. Against seven measured couplings of Zn, Ga and O in crystalline oxides and hydroxides, r²SCAN's median miss was 20%, which misses our bar of 15%, LAK's 20% and HSE06's 18%. r²SCAN's were 20 to 26% too small at three Ga, 43% at the one Zn, and up to 17% too large at three O. With semicore potentials, which we tried afterwards, its median miss was 18%. We found none at In or H, or in a film."], "members": [{"member": "cell 1", "r²SCAN": 16.4, "LAK": 16.4, "HSE06": 17.0, "semicore r²SCAN": 17.8}, {"member": "cell 2", "r²SCAN": 17.6, "LAK": 17.6, "HSE06": 18.2, "semicore r²SCAN": 19.1}, {"member": "cell 3", "r²SCAN": 14.9, "LAK": 14.9, "HSE06": 15.4, "semicore r²SCAN": 16.1}, {"member": "cell 4", "r²SCAN": 16.2, "LAK": 16.2, "HSE06": 16.8, "semicore r²SCAN": 17.7}, {"member": "cell 5", "r²SCAN": 15.6, "LAK": 15.6, "HSE06": 16.2, "semicore r²SCAN": 17.0}, {"member": "cell 6", "r²SCAN": 15.8, "LAK": 15.8, "HSE06": 16.4, "semicore r²SCAN": 17.3}, {"member": "cell 7", "r²SCAN": 15.9, "LAK": 16.0, "HSE06": 16.5, "semicore r²SCAN": 17.3}, {"member": "cell 8", "r²SCAN": 14.6, "LAK": 14.6, "HSE06": 15.2, "semicore r²SCAN": 15.9}], "agreement": {"margin": 0.2, "all methods": {"on_each_member's_sign": {"agree": 8, "disagree": 0}, "on_each_pair's_order": {"agree": 23, "disagree": 0, "too_close_to_tell": 5}}, "LAK against r²SCAN": {"on_each_member's_sign": {"agree": 8, "disagree": 0}, "on_each_pair's_order": {"agree": 24, "disagree": 0, "too_close_to_tell": 4}, "mean_difference": 0.0125, "mean_absolute_difference_as_percent_of_the_mean_size": 0.1, "mean_absolute_difference_in_changes_between_members_as_percent_of_their_mean_size": 2.3}, "HSE06 against r²SCAN": {"on_each_member's_sign": {"agree": 8, "disagree": 0}, "on_each_pair's_order": {"agree": 24, "disagree": 0, "too_close_to_tell": 4}, "mean_difference": 0.587, "mean_absolute_difference_as_percent_of_the_mean_size": 3.7, "mean_absolute_difference_in_changes_between_members_as_percent_of_their_mean_size": 2.3}, "semicore r²SCAN against r²SCAN": {"on_each_member's_sign": {"agree": 8, "disagree": 0}, "on_each_pair's_order": {"agree": 24, "disagree": 0, "too_close_to_tell": 4}, "mean_difference": 1.4, "mean_absolute_difference_as_percent_of_the_mean_size": 8.8, "mean_absolute_difference_in_changes_between_members_as_percent_of_their_mean_size": 11.2}}}, {"quantity": "the mean size of ⁶⁷Zn's C_Q over a cell's atoms, in MHz", "methods_and_checks": ["Plane-wave PAW DFT in VASP 6.6.1, with the potentials In_d, Ga_d_GW, Zn, O and H, at 450 eV, in a periodic amorphous cell of about 72 metal atoms, made self-consistent at the one k-point (¼, ¼, ¼). Each run begins with a rough one in PBEsol, which in a charged cell gives a BRMIX warning, as it starts from neutral atoms. Every run is a single point at a structure that r²SCAN relaxed in our DFT code, in a cell that a learned potential had quenched. r²SCAN and LAK are meta-GGAs, and HSE06 is a screened hybrid. A quadrupole coupling, as NMR sees it, is C_Q = eQV_zz/h, where V_zz is the largest principal value in size of the electric field gradient at the nucleus, with the atoms at rest and no spin. η is that tensor's asymmetry, from 0 to 1, and near 1 the sign of C_Q means little. Q is 2.85783 for ²H, −25.58 for ¹⁷O, 772 for ¹¹⁵In, 107 for ⁷¹Ga and 122 for ⁶⁷Zn, in mb (Pyykkö, Mol. Phys. 116, 1328, 2018), the last good to 8%. The cores are frozen, so their polarisation is left out. Semicore r²SCAN frees the s and p shells under the metals' d shells, with their _sv_GW potentials at 520 eV. In, Ga and Zn count as bonded to O within 2.65, 2.35 and 2.5 Å, and to H within 2.45, 2.2 and 2.25, and H to O within 1.3. Against PySCF's r²SCAN with all electrons in 11 small molecules, the gradients at In, Ga and Zn were on average 10 to 12% too small with the usual potentials, and 2 to 4% with semicore ones, which free the next s and p shells. With either they were about 4% too small at O, and 3% too large at H. In four cells of amorphous InGaZnO₄, semicore potentials raised In's by 10%, Ga's by 9% and Zn's by 4%. No value here is corrected for that. In five defects' cells with the usual potentials, a cutoff of 600 eV or four k-points moved an element's in r²SCAN by under 1% on average. No larger cell was tried, and no second code has repeated a film. Against seven measured couplings of Zn, Ga and O in crystalline oxides and hydroxides, r²SCAN's median miss was 20%, which misses our bar of 15%, LAK's 20% and HSE06's 18%. r²SCAN's were 20 to 26% too small at three Ga, 43% at the one Zn, and up to 17% too large at three O. With semicore potentials, which we tried afterwards, its median miss was 18%. We found none at In or H, or in a film."], "members": [{"member": "cell 1", "r²SCAN": 21.0, "LAK": 21.3, "HSE06": 21.6, "semicore r²SCAN": 21.8}, {"member": "cell 2", "r²SCAN": 20.6, "LAK": 20.9, "HSE06": 21.3, "semicore r²SCAN": 21.3}, {"member": "cell 3", "r²SCAN": 24.0, "LAK": 24.5, "HSE06": 24.7, "semicore r²SCAN": 25.0}, {"member": "cell 4", "r²SCAN": 22.1, "LAK": 22.5, "HSE06": 22.7, "semicore r²SCAN": 22.8}, {"member": "cell 5", "r²SCAN": 21.9, "LAK": 22.2, "HSE06": 22.5, "semicore r²SCAN": 22.6}, {"member": "cell 6", "r²SCAN": 21.0, "LAK": 21.4, "HSE06": 21.6, "semicore r²SCAN": 21.9}, {"member": "cell 7", "r²SCAN": 21.1, "LAK": 21.4, "HSE06": 21.6, "semicore r²SCAN": 21.9}, {"member": "cell 8", "r²SCAN": 21.1, "LAK": 21.5, "HSE06": 21.7, "semicore r²SCAN": 21.9}], "agreement": {"margin": 0.2, "all methods": {"on_each_member's_sign": {"agree": 8, "disagree": 0}, "on_each_pair's_order": {"agree": 21, "disagree": 0, "too_close_to_tell": 7}}, "LAK against r²SCAN": {"on_each_member's_sign": {"agree": 8, "disagree": 0}, "on_each_pair's_order": {"agree": 21, "disagree": 0, "too_close_to_tell": 7}, "mean_difference": 0.362, "mean_absolute_difference_as_percent_of_the_mean_size": 1.7, "mean_absolute_difference_in_changes_between_members_as_percent_of_their_mean_size": 7.2}, "HSE06 against r²SCAN": {"on_each_member's_sign": {"agree": 8, "disagree": 0}, "on_each_pair's_order": {"agree": 21, "disagree": 0, "too_close_to_tell": 7}, "mean_difference": 0.612, "mean_absolute_difference_as_percent_of_the_mean_size": 2.8, "mean_absolute_difference_in_changes_between_members_as_percent_of_their_mean_size": 5.9}, "semicore r²SCAN against r²SCAN": {"on_each_member's_sign": {"agree": 8, "disagree": 0}, "on_each_pair's_order": {"agree": 21, "disagree": 0, "too_close_to_tell": 7}, "mean_difference": 0.8, "mean_absolute_difference_as_percent_of_the_mean_size": 3.7, "mean_absolute_difference_in_changes_between_members_as_percent_of_their_mean_size": 10.6}}}, {"quantity": "the mean size of ¹⁷O's C_Q over a cell's atoms, in MHz", "methods_and_checks": ["Plane-wave PAW DFT in VASP 6.6.1, with the potentials In_d, Ga_d_GW, Zn, O and H, at 450 eV, in a periodic amorphous cell of about 72 metal atoms, made self-consistent at the one k-point (¼, ¼, ¼). Each run begins with a rough one in PBEsol, which in a charged cell gives a BRMIX warning, as it starts from neutral atoms. Every run is a single point at a structure that r²SCAN relaxed in our DFT code, in a cell that a learned potential had quenched. r²SCAN and LAK are meta-GGAs, and HSE06 is a screened hybrid. A quadrupole coupling, as NMR sees it, is C_Q = eQV_zz/h, where V_zz is the largest principal value in size of the electric field gradient at the nucleus, with the atoms at rest and no spin. η is that tensor's asymmetry, from 0 to 1, and near 1 the sign of C_Q means little. Q is 2.85783 for ²H, −25.58 for ¹⁷O, 772 for ¹¹⁵In, 107 for ⁷¹Ga and 122 for ⁶⁷Zn, in mb (Pyykkö, Mol. Phys. 116, 1328, 2018), the last good to 8%. The cores are frozen, so their polarisation is left out. Semicore r²SCAN frees the s and p shells under the metals' d shells, with their _sv_GW potentials at 520 eV. In, Ga and Zn count as bonded to O within 2.65, 2.35 and 2.5 Å, and to H within 2.45, 2.2 and 2.25, and H to O within 1.3. Against PySCF's r²SCAN with all electrons in 11 small molecules, the gradients at In, Ga and Zn were on average 10 to 12% too small with the usual potentials, and 2 to 4% with semicore ones, which free the next s and p shells. With either they were about 4% too small at O, and 3% too large at H. In four cells of amorphous InGaZnO₄, semicore potentials raised In's by 10%, Ga's by 9% and Zn's by 4%. No value here is corrected for that. In five defects' cells with the usual potentials, a cutoff of 600 eV or four k-points moved an element's in r²SCAN by under 1% on average. No larger cell was tried, and no second code has repeated a film. Against seven measured couplings of Zn, Ga and O in crystalline oxides and hydroxides, r²SCAN's median miss was 20%, which misses our bar of 15%, LAK's 20% and HSE06's 18%. r²SCAN's were 20 to 26% too small at three Ga, 43% at the one Zn, and up to 17% too large at three O. With semicore potentials, which we tried afterwards, its median miss was 18%. We found none at In or H, or in a film."], "members": [{"member": "cell 1", "r²SCAN": 3.64, "LAK": 3.42, "HSE06": 3.8, "semicore r²SCAN": 3.65}, {"member": "cell 2", "r²SCAN": 3.84, "LAK": 3.59, "HSE06": 4.0, "semicore r²SCAN": 3.85}, {"member": "cell 3", "r²SCAN": 3.66, "LAK": 3.43, "HSE06": 3.82, "semicore r²SCAN": 3.66}, {"member": "cell 4", "r²SCAN": 3.59, "LAK": 3.38, "HSE06": 3.72, "semicore r²SCAN": 3.59}, {"member": "cell 5", "r²SCAN": 3.75, "LAK": 3.51, "HSE06": 3.92, "semicore r²SCAN": 3.76}, {"member": "cell 6", "r²SCAN": 3.63, "LAK": 3.4, "HSE06": 3.79, "semicore r²SCAN": 3.64}, {"member": "cell 7", "r²SCAN": 3.66, "LAK": 3.41, "HSE06": 3.81, "semicore r²SCAN": 3.66}, {"member": "cell 8", "r²SCAN": 3.33, "LAK": 3.12, "HSE06": 3.47, "semicore r²SCAN": 3.33}], "agreement": {"margin": 0.02, "all methods": {"on_each_member's_sign": {"agree": 8, "disagree": 0}, "on_each_pair's_order": {"agree": 21, "disagree": 0, "too_close_to_tell": 7}}, "LAK against r²SCAN": {"on_each_member's_sign": {"agree": 8, "disagree": 0}, "on_each_pair's_order": {"agree": 22, "disagree": 0, "too_close_to_tell": 6}, "mean_difference": -0.23, "mean_absolute_difference_as_percent_of_the_mean_size": 6.3, "mean_absolute_difference_in_changes_between_members_as_percent_of_their_mean_size": 12.1}, "HSE06 against r²SCAN": {"on_each_member's_sign": {"agree": 8, "disagree": 0}, "on_each_pair's_order": {"agree": 23, "disagree": 0, "too_close_to_tell": 5}, "mean_difference": 0.154, "mean_absolute_difference_as_percent_of_the_mean_size": 4.2, "mean_absolute_difference_in_changes_between_members_as_percent_of_their_mean_size": 9.2}, "semicore r²SCAN against r²SCAN": {"on_each_member's_sign": {"agree": 8, "disagree": 0}, "on_each_pair's_order": {"agree": 22, "disagree": 0, "too_close_to_tell": 6}, "mean_difference": 0.005, "mean_absolute_difference_as_percent_of_the_mean_size": 0.1, "mean_absolute_difference_in_changes_between_members_as_percent_of_their_mean_size": 3.6}}}]}